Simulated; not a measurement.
{"formula": "Cs5BiMo4O16", "space_group": "C2/c", "property": "point defect", "of": {"defect": "Bi vacancy"}, "method": {"name": "HSE06 supercell at one k-point, with the atoms held where r²SCAN left them after a search in PBEsol, and corrected for its size", "program": "VASP 6.6.1, with our DFT code for the band gap and the permittivities, and pydefect 0.10.1 for the correction", "known_error": "This sort of defect wasn't checked systematically, but donors' levels deeper than 0.1 eV were 0.3 eV from measured ones on average, and anion vacancies' 0.5 eV; it binds localised holes less deeply than our study in r²SCAN, by up to 2 eV in the widest gaps."}, "notes": ["Charges from +3 to −3 were calculated, in a supercell of 104 atoms whose images lie 11.0 Å apart. There, at one mean-value k-point, away from Γ, VASP relaxed 48 defect structures with PBEsol, and then, with r²SCAN, the best at each charge that the defect held. A relaxation stops, often at its first step in the second functional, once it is predicted to gain under 4 meV more in the first or 8 meV in the second, and that gain is counted. One that runs out of steps may have up to 50 meV left. The size correction (after Kumagai and Oba) uses a static permittivity of 7.6 to 14.1 by axis.", "Each charge's spin was chosen at a k-point that splits degenerate levels, and in PBEsol unless another came close there, so a higher one may be the true one. Only the nearest neighbours are listed, so longer bonds may be left out.", "In such a compound of Bi and Mo, HSE06's gap may be too wide as well as too narrow, and the levels' depths err with it.", "The remaining notes are on the crystal's structure and ground state.", "With spin–orbit coupling a gap in r²SCAN is usually too narrow, so it needn't be nearer the real one than the gap without."], "caution": "Some of these results are doubtful; see the notes after them.", "values": {"host_band_gap_eV": 4.87, "stable_charges": [1, -1, -3], "further_charges_may_be_stable": true, "transition_levels": [{"charges": "+1/-1", "above_valence_band_eV": 1.96, "below_conduction_band_eV": 2.91}, {"charges": "-1/-3", "above_valence_band_eV": 2.02, "below_conduction_band_eV": 2.85}]}, "structure": {"cell": {"a": 8.393, "b": 25.449, "c": 10.475, "beta": 109.98}, "sites": [["Cs", "4e", 0, 0.0606, 0.25], ["Cs", "8f", 0.1106, 0.4405, 0.9434], ["Cs", "8f", 0.121, 0.1879, 0.948], ["Bi", "4e", 0, 0.3043, 0.25], ["Mo", "8f", 0.2094, 0.3122, 0.6386], ["Mo", "8f", 0.2247, 0.0725, 0.6468], ["O", "8f", 0.0027, 0.0753, 0.5799], ["O", "8f", 0.0268, 0.31, 0.4829], ["O", "8f", 0.1084, 0.1792, 0.4024], ["O", "8f", 0.1918, 0.363, 0.7453], ["O", "8f", 0.1893, 0.3658, 0.2648], ["O", "8f", 0.1996, 0.4388, 0.4862], ["O", "8f", 0.2119, 0.4809, 0.2419], ["O", "8f", 0.2284, 0.2511, 0.727]], "relaxed_in": "r²SCAN", "starting_structure": "a calculated one from the Materials Project"}, "ground_state": {"method": "r²SCAN", "program": "our DFT code", "energy_above_hull_meV_per_atom": 0, "magnetic_order": "none"}, "notes_on_the_results": {"notes": ["VASP then ran HSE06 on six of the defect's structures and on the perfect cell, with the atoms held. Those are the states that were stable in r²SCAN or might become so, and the hybrid hasn't tested any other charge. The valence-band top is the perfect cell's highest level, moved by r²SCAN's step from its k-point to the true top, and the gap of 4.9 eV is HSE06's by our DFT code. These values leave out spin–orbit coupling, which narrows the ground state's gap by 0.45 eV.", "As the Fermi level rises through the gap, the defect's charge goes from +1 to −1, then −3. (+1/−1) lies 1.96 eV above the valence-band top and 2.91 eV below the conduction-band bottom. It takes more than one electron at once, but there the charge 0 lies 0.04 eV higher, so near that a negative U isn't shown. (−1/−3) lies 2.02 eV above the valence-band top and 2.85 eV below the conduction-band bottom. It takes more than one electron at once (negative U), and there the charge −2 lies 0.52 eV higher.", "Counting from the valence-band top, the study from r²SCAN's energies, in the same gap, has (+1/0) at 1.76 eV; (0/−1) at 1.90 eV; (−1/−2) at 1.96 eV; (−2/−3) at 1.98 eV. That study's energy at a charge of −2 isn't plain r²SCAN's, whose self-interaction tends to spread a carrier. The trapped hole's energy is taken from its orbital, as calculated in the same structure without that carrier.", "At a charge of −3, its 6 nearest O (at first 2.20 to 2.62 Å away) move about 0.7 Å outwards. At a charge of −1, one O atom nearby moves 2.2 Å, and then has 2 Mo at 1.86 to 2.06 Å, while 7 other O atoms move 1.5 to 2.1 Å, and two O have formed a bond of 1.44 Å. At a charge of +1, with two unpaired electrons and 96% of the atoms' spin on two O, one O atom nearby moves 2.6 Å, and then has 1 Mo at 1.72 Å, while 10 other O atoms move 1.3 to 2.3 Å, and two O have formed a bond of 1.24 Å.", "At a charge of +1, HSE06 leaves a force of 2.7 eV/Å, net of any in the perfect cell, on an atom, so that state might gain up to some tenths of an eV by relaxing. With self-interaction taken out, the study in r²SCAN traps a hole 1.98 eV from the valence-band top, at a charge of −2. Methods can differ by half an eV or more on such a carrier, even on one structure.", "At a charge of +3 at least one starting structure didn't settle, or rearranged the whole cell, and is left out. At a charge of −1 or above, the vacancy's holes can bond the anions around it in many ways. So further starting structures brought those anions together, or moved one towards the empty site. The most promising new structures, if any, were also relaxed in r²SCAN, and count where it finds them clearly lower. A still lower one isn't ruled out.", "The remaining notes are on the crystal's structure and ground state.", "The ground state's band edges weren't searched for again with spin–orbit coupling, so its gap with that may be too wide.", "Without spin–orbit coupling, a wide gap in r²SCAN of an oxide of Bi is typically within about 10% of the measured edge of absorption."]}, "run_times": {"this_property": ["Our DFT code, r²SCAN single point (52 atoms, 10 k-points): 12 s on 16 vCPUs (AMD EPYC).", "Our DFT code, HSE06 single point with band energies (52 atoms, 6 k-points, bands at 1 k-point): 6.3 min on 32 vCPUs (Intel Xeon).", "Our DFT code, r²SCAN single point with band energies (52 atoms, 20 k-points, bands at 4 k-points): 53 s on 16 vCPUs (Intel Xeon).", "Our DFT code, r²SCAN DFPT Γ-point phonons, permittivity and Born charges with their ground state (52 atoms, 10 k-points, further k-points of its own for the field's response): 4.5 min on 16 vCPUs (AMD EPYC).", "pydefect, finite-size charge corrections, 75 runs: 2 to 5 s each on 4 vCPUs, summing to 3.1 min.", "Its runs, timed or not, include those on the perfect crystal, and the semilocal search for the defect's structures."]}}